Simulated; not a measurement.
{"formula": "RbCdGeAs2", "space_group": "P-1", "property": "effective masses", "method": {"name": "r²SCAN+rVV10 without spin–orbit coupling or phonons, as the bare bands' conductivity masses, averaged over each edge's carriers at 300 K", "program": "The DFT code and BoltzTraP2 26.3.1", "known_error": "In our tests against HSE06 with spin–orbit coupling, r²SCAN's mean masses were 8% off for the electrons of 12 semiconductors and 13% off for the holes of nine, which were mostly too light."}, "notes": ["A carrier's mass is the harmonic mean over directions.", "The distance to the next band is the least at one k-point, among the states within 0.1 eV of the edge.", "Coordinates of k are in the reciprocal axes of the conventional cell."], "caution": "The crystal's structure or ground state is in some doubt; see the notes after the results.", "values": {"electron_mass_mₑ": 0.46, "electron_masses_by_direction_mₑ": {"at 16° from [01−1]": 0.26, "at 11° from [101]": 0.52, "at 18° from [1−10]": 1.3}, "electron_density_of_states_mass_mₑ": 0.6, "effective_density_of_conduction_states_at_300_K_per_cm3": 1.2e+19, "conduction_bottom_at": "Γ", "distance_to_the_next_conduction_band_eV": 0.39, "hole_mass_mₑ": 0.92, "hole_masses_by_direction_mₑ": {"at 12° from the normal to the ab plane": 0.39, "at 3° from b": 1.6, "at 3° from the normal to the bc plane": 19}, "hole_density_of_states_mass_mₑ": 1.9, "effective_density_of_valence_states_at_300_K_per_cm3": 6.5e+19, "valence_top_at": "zone-boundary point k = (0, 0.5, 0)", "distance_to_the_next_valence_band_eV": 0.3}, "structure": {"cell": {"a": 8.245, "b": 8.446, "c": 8.75, "alpha": 71.27, "beta": 75.53, "gamma": 73.67}, "sites": [["Rb", "2i", 0.0472, 0.2281, 0.1783], ["Rb", "2i", 0.0604, 0.1947, 0.6876], ["Cd", "2i", 0.4726, 0.8259, 0.6686], ["Cd", "2i", 0.4947, 0.8984, 0.1863], ["Ge", "2i", 0.3455, 0.5513, 0.5254], ["Ge", "2i", 0.4562, 0.5858, 0.0989], ["As", "2i", 0.2608, 0.445, 0.3308], ["As", "2i", 0.2677, 0.8674, 0.4637], ["As", "2i", 0.2795, 0.4088, 0.8172], ["As", "2i", 0.3008, 0.8715, 0.966]], "relaxed_in": "r²SCAN+rVV10", "starting_structure": "a measured one from the Crystallography Open Database"}, "ground_state": {"method": "r²SCAN+rVV10", "program": "dft", "energy_above_hull_meV_per_atom": 0, "magnetic_order": "none"}, "notes_on_the_results": {"notes": ["The remaining notes are on the crystal's structure and ground state.", "At its size, the gap in r²SCAN+rVV10 is typically 20 to 40% too narrow, by our tests, and can be under half the real one."]}, "run_times": {"this_property": ["r²SCAN+rVV10 single point with band energies (20 atoms, 3×3×3 k-mesh, bands at 52 k-points): 52 s on 4 vCPUs (Intel Xeon 6975P-C).", "r²SCAN+rVV10 single point with band energies, 3 runs (20 atoms, 3×3×3 k-mesh): from 34 s (bands at 57 k-points) to 1.8 min (bands at 263 k-points) on 16 vCPUs, summing to 3.7 min.", "r²SCAN+rVV10 single point with band energies, 2 runs (20 atoms, 3×3×3 k-mesh, bands at 320 k-points): 4 to 5 s each on one H100 GPU.", "BoltzTraP2, band interpolation and Boltzmann transport (20 atoms, 4 bands, 635 irreducible k-points): 26 s on 4 vCPUs (Intel Xeon).", "Together these used 64 vCPU-minutes and 9 s of an H100."]}}